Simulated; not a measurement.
{"formula": "Cu3Ti(PO4)4", "space_group": "Pm", "property": "magnetic ground state among collinear orders", "method": {"name": "r²SCAN", "program": "dft", "known_error": "On insulators without a U in our tests, it told rightly whether a magnet has a net moment or is an antiferromagnet in 124 of 135, missed measured ordered moments by 0.4 μB on average, and gave an order to 9 of 22 that really have none. Its competing phases and elements may have used one too. Put on one zero, their energies agreed within 0.13 meV per atom in nine of ten, but about one magnetic run in fifty ended in another state."}, "notes": ["The moments are spins alone, and a site's is that within a sphere whose radius is about 0.4 of its atom's shortest bond.", "A label such as Cu2 counts that element's sites, in the structure's order."], "caution": "Some of these results are doubtful; see the notes after them.", "values": {"magnetic_order": "antiferromagnetic", "kind_of_order_is_decided_in_this_method": true, "net_moment_μB_per_formula_unit": 0.0, "site_moments_μB": {"Cu2": [0.63, -0.63], "O1": [0.06, -0.06], "O10": [0.03, -0.03]}, "list_of_orders": [{"order": "the ground state's order (spins opposed in none of the Cu2–Cu2 pairs at 5.02 Å, all at 5.96 Å and none at 9.84 Å)", "energy_meV_per_magnetic_atom": -27}, {"order": "spins opposed in all of the Cu2–Cu2 pairs at 5.02 Å, all at 5.96 Å and all at 9.84 Å", "energy_meV_per_magnetic_atom": -27}, {"order": "parallel spins", "energy_meV_per_magnetic_atom": 0}, {"order": "spins opposed in all of the Cu2–Cu2 pairs at 5.02 Å, none at 5.96 Å and none at 9.84 Å", "energy_meV_per_magnetic_atom": 0.1}]}, "structure": {"cell": {"a": 5.028, "b": 5.958, "c": 9.848, "beta": 91.3}, "sites": [["Cu", "1a", 0, 0, 0], ["Cu", "1a", 0.2621, 0, 0.4893], ["Cu", "1b", 0.5032, 0.5, 0.8809], ["Ti", "1b", 0.8541, 0.5, 0.4059], ["P", "1a", 0.436, 0, 0.8011], ["P", "1a", 0.8276, 0, 0.292], ["P", "1b", 0.3029, 0.5, 0.583], ["P", "1b", 0.9503, 0.5, 0.0775], ["O", "1a", 0.1285, 0, 0.3124], ["O", "1a", 0.1364, 0, 0.829], ["O", "1a", 0.4683, 0, 0.648], ["O", "1a", 0.7641, 0, 0.1388], ["O", "1b", 0.2683, 0.5, 0.7355], ["O", "1b", 0.5942, 0.5, 0.5475], ["O", "1b", 0.6481, 0.5, 0.0543], ["O", "1b", 1.0004, 0.5, 0.2338], ["O", "2c", 0.0916, 0.2991, 0.0141], ["O", "2c", 0.1385, 0.3088, 0.5122], ["O", "2c", 0.585, 0.1999, 0.8678], ["O", "2c", 0.6992, 0.2085, 0.36]], "relaxed_in": "r²SCAN", "starting_structure": "a calculated one from the Materials Project"}, "ground_state": {"method": "r²SCAN", "program": "dft", "energy_above_hull_meV_per_atom": 75}, "notes_on_the_results": {"notes": ["By their coarse meshes of k-points, the list's energies can be several meV off.", "Spins are parallel out to 5.03 Å, and opposed in all of the Cu2–Cu2 pairs at 5.96 Å and in all at 7.80 Å. The spins form alternating (010) layers, 6.0 Å apart.", "This is the lowest state found from 14 collinear starts. The list's distances and energies, per magnetic atom, are from rougher runs with fewer k-points, on the structure relaxed from parallel spins. With the two compared states relaxed and with the full k-points, this state lies 29 meV per magnetic atom below parallel spins. The list leaves out further states, from +0.1 up. The atoms that count as magnetic here are 1/3 of the Cu.", "Without a U, the gap in r²SCAN of a compound with moments on an open d shell can be several times too narrow."]}}